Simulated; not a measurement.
{"formula": "CuCdAlTe3", "space_group": "Cm", "property": "Pockels effect", "method": {"name": "r²SCAN perturbation theory for χ⁽²⁾, the Raman tensors and the Born charges, and r²SCAN+rVV10 finite displacements for the vibrations at Γ, in a clamped cell at 0 K and at low optical frequency", "program": "The DFT code, with our own scripts for combining those by Veithen, Gonze and Ghosez's formula", "known_error": "In our tests on three crystals whose gaps in r²SCAN are under 1.5 eV, CdSe's r was 0.9 times the measured one, GaAs's 1.4 times, and CuCl's had the wrong sign."}, "notes": ["r is in Voigt's notation, with x along a, y along b and z normal to both. Symmetry gives the entries that aren't listed, and all change sign in the inverted crystal.", "Each largest value is over all polarisations of the light and directions of the field. The field's sense, which isn't given, is the one that makes r positive, and its parts' signs follow that.", "A field E changes the refractive index n by −n³rE/2.", "Copper's filled 3d levels lie too high in r²SCAN, which often makes the gap far too narrow, so the electrons' response may be several times too large.", "The electrons' and the ions' parts are given for the six largest entries only.", "The values leave out spin–orbit coupling.", "The remaining notes are on the crystal's structure and ground state.", "r²SCAN+rVV10 puts Cu's and Ag's filled d levels too high, so such a compound's gap is typically 0.6 to 1.1 eV too narrow, and can close."], "structure": {"cell": {"a": 14.451, "b": 4.342, "c": 6.21, "beta": 115.33}, "sites": [["Cu", "2a", 0, 0, 0], ["Cd", "2a", 0.3326, 0, 0.3168], ["Al", "2a", 0.6598, 0, 0.6341], ["Te", "2a", 0.1513, 0, 0.8802], ["Te", "2a", 0.5046, 0, 0.2199], ["Te", "2a", 0.8347, 0, 0.606]], "relaxed_in": "r²SCAN+rVV10", "starting_structure": "a calculated one, made by putting other elements into a structure from the Materials Project or the Crystallography Open Database and relaxing it with the learned potential PET-OMat"}, "values": {"largest_r_pm_per_V": 5.03, "largest_n3r_pm_per_V": 125, "largest_n3r_over_the_permittivity_along_the_field_pm_per_V": 11.9, "of_the_largest_r": {"light_polarised": "at θ = 21° from z and φ = 0° from x", "field": "at θ = 26° from z and φ = 0° from x", "electrons_part_pm_per_V": 4.31, "ions_part_pm_per_V": 0.72, "clamped_permittivity_along_the_field": 10.6, "vibrations_that_give_most": [{"frequency_cm-1": 145, "part_pm_per_V": 0.81, "kinetic_energy": "71% on Te, 16% on Cu and 13% on Cd"}, {"frequency_cm-1": 328, "part_pm_per_V": -0.27, "kinetic_energy": "88% on Al and 12% on Te"}, {"frequency_cm-1": 68, "part_pm_per_V": 0.24, "kinetic_energy": "42% on Te, 36% on Cd and 18% on Cu"}]}, "r_pm_per_V": {"r11": -4.38, "r33": 3.13, "r31": 2.79, "r53": 2.62, "r21": 2.32, "r42": -2.11, "r62": 2.09, "r23": -1.78, "r51": 0.53, "r13": 0.26}, "electrons_parts_pm_per_V": {"r11": -4.19, "r33": 2.91, "r31": 2.22, "r53": 2.24, "r21": 2.19, "r42": -1.59}, "ions_parts_pm_per_V": {"r11": -0.19, "r33": 0.22, "r31": 0.57, "r53": 0.38, "r21": 0.13, "r42": -0.51}, "refractive_indices_for_light_polarised": {"along b": 2.858, "at θ = 54° from z and φ = 0° from x": 2.914, "at θ = 36° from z and φ = 180° from x": 2.932}}, "ground_state": {"method": "r²SCAN+rVV10", "program": "dft", "energy_above_hull_meV_per_atom": 16, "magnetic_order": "none"}, "notes_on_the_results": {"notes": ["The electrons' response keeps r²SCAN's own gap, which is about 1.0 eV on its k-mesh, though a mesh can miss the band edges. The cell is clamped, as above its acoustic resonances, so the part that a piezoelectric strain adds is left out.", "The product n³r is largest for about the same light and field as r.", "The ratio of n³r to the clamped permittivity along the field is largest for about the same light and field as r."]}, "run_times": {"this_property": ["r²SCAN DFPT Raman tensors and χ⁽²⁾ with their ground state (6 atoms, 48 k-points, 384-point k-mesh for the density and further k-points of its own for the field's response): 11 min on 16 vCPUs (AMD EPYC).", "r²SCAN+rVV10 finite-difference Γ-point phonons with their ground state (6 atoms, 135 k-points): 48 s on 16 vCPUs (AMD EPYC).", "r²SCAN DFPT permittivity and Born charges with their ground state (6 atoms, 135 k-points, further k-points of its own for the field's response): 32 s on 16 vCPUs (AMD EPYC).", "Together these used 3.3 vCPU-hours."]}}